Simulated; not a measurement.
{"formula": "Sr2PdInO6", "space_group": "P2_1/c", "property": "electric field gradients and quadrupole couplings", "method": {"name": "r²SCAN", "program": "dft", "known_error": "In our tests on 74 crystals, none a known magnet or with a U, 83 quadrupole couplings lay typically 10% from the measured ones, but small ones can be far off, and in four salts with nearly degenerate d orbitals Fe's Mössbauer splittings were mostly 1.6 to 3 times too large."}, "notes": ["The gradients are for atoms at rest. Vzz is the tensor's principal value of largest size. A coupling is the size of eQVzz/h, for the isotope's tabulated quadrupole moment Q (Stone, IAEA, INDC(NDS)-0833, 2021). A site's number counts its element's sites in the structure's order.", "Spin–orbit coupling is left out, which can move the gradients at and beside In. In our tests it moved some heavy elements' by next to nothing, and Bi's in Bi₂Se₃ by over half.", "The gradients are those of the magnetic state, whose order, uneven filling of the orbitals or slight distortion can give a site a gradient or an asymmetry that the structure's symmetry forbids. Where it makes a site's atoms differ, the largest is given. An NQR line leaves out the hyperfine field of that order, which would split it.", "The remaining notes are on the crystal's structure and ground state.", "Without a U, r²SCAN can turn an insulating oxide or halide with moments into a metal.", "r²SCAN can give a metal moments that are too large, or that the real one lacks, and can choose the wrong order."], "caution": "Some of these results are doubtful; see the notes after them.", "structure": {"cell": {"a": 5.701, "b": 5.711, "c": 9.833, "beta": 125.1}, "sites": [["Sr", "4e", 0.2418, 0.0368, 0.7494], ["Pd", "2a", 0, 0, 0], ["In", "2d", 0.5, 0, 0.5], ["O", "4e", 0.1621, 0.2216, 0.4608], ["O", "4e", 0.2383, 0.7046, 0.461], ["O", "4e", 0.3146, 0.0142, 0.2405]], "relaxed_in": "r²SCAN", "starting_structure": "a calculated one from the Alexandria database"}, "values": {"sites": {"Sr": {"Vzz_1e21_V_per_m2": -4.58, "asymmetry": 0.56, "isotope": "87Sr", "quadrupole_coupling_size_MHz": 33.8, "highest_NQR_line_MHz": 5.49}, "Pd": {"Vzz_1e21_V_per_m2": null}, "In": {"Vzz_1e21_V_per_m2": 0.98, "asymmetry": 0.74, "Vzz_axis": "at 74° to its shortest bond (to O)", "isotope": "115In", "quadrupole_coupling_size_MHz": 18.3, "highest_NQR_line_MHz": 2.91}, "O1": {"Vzz_1e21_V_per_m2": 13.0, "asymmetry": 0.12, "isotope": "17O", "quadrupole_coupling_size_MHz": 8.03, "highest_NQR_line_MHz": 2.4}, "O2": {"Vzz_1e21_V_per_m2": 13.2, "asymmetry": 0.02, "isotope": "17O", "quadrupole_coupling_size_MHz": 8.19, "highest_NQR_line_MHz": 2.46}, "O3": {"Vzz_1e21_V_per_m2": 13.2, "asymmetry": 0.16, "isotope": "17O", "quadrupole_coupling_size_MHz": 8.2, "highest_NQR_line_MHz": 2.45}}}, "ground_state": {"method": "r²SCAN", "program": "dft", "energy_above_hull_meV_per_atom": 64, "magnetic_order": "ferromagnetic"}, "notes_on_the_results": {"notes": ["In 10²¹ V/m², Vzz comes out as +4.0 (asymmetry 0.60) at Pd. That isn't given as a value, since it's what is left of large parts that cancel, on which our codes have disagreed.", "By Löwdin's projections, In's p orbital along the axis of Vzz holds 0.41 electrons, and the two across it 0.42 each on average. These counts move charge from anions to cations, so they compare only between sites with like neighbours, and to about 0.03 electron. In our tests an imbalance of under 0.2 electron followed the gradient poorly.", "At Sr, O1, O2 and O3, a coarser mesh of k-points may change the gradient by up to a quarter, or by 0.04 × 10²¹ V/m² where it is small."]}, "run_times": {"this_property": ["r²SCAN single point with electric field gradients, 2 runs (20 atoms, spin-polarised): 53 s (350 k-points) and 93 s (756 k-points) on 16 vCPUs (AMD EPYC).", "r²SCAN single point (20 atoms, 336 k-points, spin-polarised): 61 s on 16 vCPUs (AMD EPYC).", "Together these used 55 vCPU-minutes."]}}